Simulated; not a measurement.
{"formula": "V2Co3Ga", "space_group": "Cmmm", "property": "electric field gradients and quadrupole couplings", "method": {"name": "r²SCAN", "program": "dft", "known_error": "In our tests on 74 crystals, none a known magnet or with a U, 83 quadrupole couplings lay typically 10% from the measured ones, but small ones can be far off, and in four salts with nearly degenerate d orbitals Fe's Mössbauer splittings were mostly 1.6 to 3 times too large."}, "notes": ["The gradients are for atoms at rest. Vzz is the tensor's principal value of largest size. A coupling is the size of eQVzz/h, for the isotope's tabulated quadrupole moment Q (Stone, IAEA, INDC(NDS)-0833, 2021). A site's number counts its element's sites in the structure's order.", "The gradients are those of the magnetic state, whose order, uneven filling of the orbitals or slight distortion can give a site a gradient or an asymmetry that the structure's symmetry forbids. Where it makes a site's atoms differ, the largest is given. An NQR line leaves out the hyperfine field of that order, which would split it.", "The remaining notes are on the crystal's structure and ground state.", "r²SCAN puts the magnetic metals Cr, Fe and Co too low in energy beside many of their compounds, so one that has been made can seem unstable, most of all where that element is among its competing phases.", "r²SCAN can give a metal moments that are too large, or that the real one lacks, and can choose the wrong order."], "caution": "Some of these results are doubtful; see the notes after them.", "structure": {"cell": {"a": 4.111, "b": 12.053, "c": 2.904}, "sites": [["V", "4i", 0, 0.3357, 0], ["Co", "2c", 0.5, 0, 0.5], ["Co", "4j", 0, 0.1748, 0.5], ["Ga", "2a", 0, 0, 0]], "relaxed_in": "r²SCAN", "starting_structure": "a calculated one from the Alexandria database"}, "values": {"sites": {"V": {"Vzz_1e21_V_per_m2": -2.62, "asymmetry": 0.56, "isotope": "51V", "quadrupole_coupling_size_MHz": 3.29, "highest_NQR_line_MHz": 0.683}, "Co1": {"Vzz_1e21_V_per_m2": 2.06, "asymmetry": 0.73, "isotope": "59Co", "quadrupole_coupling_size_MHz": 21.0, "highest_NQR_line_MHz": 4.24}, "Co2": {"Vzz_1e21_V_per_m2": -2.03, "asymmetry": 0.21, "isotope": "59Co", "quadrupole_coupling_size_MHz": 20.6, "highest_NQR_line_MHz": 4.41}, "Ga": {"Vzz_1e21_V_per_m2": 5.57, "asymmetry": 0.37, "Vzz_axis": "along c", "isotope": "69Ga", "quadrupole_coupling_size_MHz": 23.0, "highest_NQR_line_MHz": 11.8}}}, "ground_state": {"method": "r²SCAN", "program": "dft", "energy_above_hull_meV_per_atom": 66, "magnetic_order": "antiferromagnetic", "kind_of_order_is_decided_in_this_method": false}, "notes_on_the_results": {"notes": ["By Löwdin's projections, Ga's p orbital along the axis of Vzz holds 0.79 electrons, and the two across it 1.02 each on average. These counts move charge from anions to cations, so they compare only between sites with like neighbours, and to about 0.03 electron. In our tests such counts followed large changes of a gradient, but not always those of about 10%.", "At V, Co1 and Co2, a coarser mesh of k-points may change the gradient by up to a quarter, or by 0.04 × 10²¹ V/m² where it is small.", "The remaining notes are on the crystal's structure and ground state.", "The magnetic order is undecided, since the lowest states are too close to rank with confidence."]}, "run_times": {"this_property": ["r²SCAN single point with electric field gradients, 2 runs (12 atoms, spin-polarised): 29 s (594 k-points) and 70 s (1,320 k-points) on 16 vCPUs.", "r²SCAN single point (12 atoms, 594 k-points, spin-polarised): 35 s on 16 vCPUs (AMD EPYC).", "Together these used 36 vCPU-minutes."]}}